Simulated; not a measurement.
{"formula": "NH4HPO3F", "space_group": "P-1", "property": "refractive index and optical absorption", "method": {"name": "r²SCAN+rVV10 by independent particles, moved to HSE06's gap, without excitons, local fields, phonons or spin–orbit coupling", "program": "dft", "known_error": "In our tests on three crystals of molecules or rare-gas atoms the refractive index was 6 to 9% too high, partly because their relaxed cells are denser than the measured ones."}, "notes": ["The onsets rest on HSE06's gap, which is too narrow in such crystals, and leave out excitons, which lower a real edge and so take back much of that error, or reverse it. In our two tests, that gap lay 0.3 and 0.4 eV above the measured edge of absorption.", "The remaining notes are on the crystal's structure and ground state.", "In a crystal of molecules, the gap in r²SCAN+rVV10 was typically 35 to 45% narrower than by G₀W₀ in our tests."], "values": {"refractive_index_at_long_wavelengths": 1.51, "electronic_permittivity": 2.27, "refractive_index_at_589_nm": 1.52, "refractive_index_at_589_nm_by_polarisation": {"at 55° from a": 1.49, "at 23° from c": 1.51, "at 42° from b": 1.55}, "birefringence_at_long_wavelengths": 0.056, "birefringence_at_589_nm": 0.058, "abbe_number": 91, "onset_of_direct_absorption_at_1_per_μm_eV": 8.27, "onset_above_band_gap_eV": 0.75, "onset_of_direct_absorption_at_10_per_μm_eV": 9.42, "direct_absorption_at_589_nm_per_μm": 0, "efficiency_of_an_ideal_solar_cell_0.5_μm_thick_by_direct_absorption_percent": 0.0}, "structure": {"cell": {"a": 7.297, "b": 7.416, "c": 7.654, "alpha": 84.87, "beta": 84.75, "gamma": 67}, "sites": [["N", "2i", 0.1999, 0.2921, 0.3908], ["N", "2i", 0.2215, 0.7938, 0.0997], ["H", "2i", 0.0664, 0.3005, 0.4559], ["H", "2i", 0.1248, 0.7678, 0.0255], ["H", "2i", 0.1905, 0.2737, 0.2603], ["H", "2i", 0.1933, 0.9425, 0.0904], ["H", "2i", 0.2003, 0.7493, 0.2294], ["H", "2i", 0.2227, 0.4182, 0.406], ["H", "2i", 0.3142, 0.1725, 0.4404], ["H", "2i", 0.3672, 0.7168, 0.0568], ["H", "2i", 0.3775, 0.5454, 0.7883], ["H", "2i", 0.4861, 0.0998, 0.713], ["P", "2i", 0.253, 0.2623, 0.905], ["P", "2i", 0.2837, 0.7688, 0.5616], ["O", "2i", 0.1352, 0.2049, 0.0537], ["O", "2i", 0.1839, 0.6673, 0.4669], ["O", "2i", 0.3463, 0.4034, 0.9366], ["O", "2i", 0.3932, 0.8762, 0.4527], ["O", "2i", 0.4023, 0.074, 0.8174], ["O", "2i", 0.4211, 0.638, 0.7062], ["F", "2i", 0.1015, 0.3678, 0.7571], ["F", "2i", 0.1101, 0.9269, 0.671]], "relaxed_in": "r²SCAN+rVV10", "starting_structure": "a measured one from the Crystallography Open Database"}, "ground_state": {"method": "r²SCAN+rVV10", "program": "dft", "energy_above_hull_meV_per_atom": 0, "magnetic_order": "none"}, "notes_on_the_results": {"notes": ["Every transition is moved up by 1.30 eV, which makes the least direct gap 7.61 eV, as in HSE06. The band gap in HSE06 is 7.52 eV, and without phonons nothing is absorbed between the two.", "The transition across r²SCAN+rVV10's least direct gap, at Γ, is weak: its Kane energy 2|p|²/m is 0.11 eV, as a mean over polarisations. That is summed over the 2 transitions within about 0.03 eV of the lowest. The first transition at that point whose mean Kane energy is 1 eV or more lies 1.40 eV higher.", "Direct absorption that is under 1 per μm, but can still matter in a thick piece, begins at the least direct gap of 7.61 eV.", "Some polarisation reaches 1 per μm at 8.04 eV, and at 8.66 eV all of them do, a spread of 0.62 eV. The first polarisation lies at 30° from a and the last at 15° from c, 90° apart.", "Up to 15 eV, the mean ε₂, smoothed by 0.1 eV, has a peak of 3.0 at 11.7 eV.", "The remaining notes are on the crystal's structure and ground state.", "Its volume ends 6% smaller than in the measured structure from which it began. The calculation leaves out thermal and zero-point expansion."]}, "run_times": {"this_property": ["HSE06 single point with band energies (44 atoms, 3×3×3 k-mesh, bands at 7 k-points): 29 s on 16 vCPUs (AMD EPYC).", "r²SCAN+rVV10 single point with independent-particle optics (44 atoms, 48 k-points, 184 bands, k·p interpolation between the k-points): 36 s on 16 vCPUs (AMD EPYC).", "r²SCAN+rVV10 single point with independent-particle optics (44 atoms, 48 k-points, 1 k-point for the optics, 73 empty bands): 27 s on 16 vCPUs (AMD EPYC).", "Together these used 25 vCPU-minutes."]}}